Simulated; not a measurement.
{"formula": "C3H10NBr", "space_group": "P2_1/m", "property": "relaxed structure and formation energy", "method": {"name": "r²SCAN+rVV10", "program": "dft", "known_error": "On molecular and organic crystals with hydrogen in our tests, none with a Hubbard U, it put 14 formation energies 0.1 eV per atom below their measured enthalpies, and made volumes 5% too small, on average. Its competing phases and elements may have used any of our builds. Put on one zero, their energies agreed within 0.13 meV per atom in nine of ten, but about one magnetic run in fifty ended in another state."}, "notes": ["The hull is built from a list of measured and predicted phases of these elements, in the same method. Most of those were relaxed by a learned potential and then loosely by DFT, which in a few left the potential's cell as it was.", "The formation energy leaves out zero-point energy, which matters with so much hydrogen, and in our tests those of compounds rich in N–H bonds lay 0.06 to 0.19 eV per atom below their measured enthalpies.", "The cohesive energy is relative to free atoms, and not to free molecules.", "An organic compound can lie far above the hull and still keep, since its bonds change only over high barriers.", "A label such as C1 counts that element's sites, in the structure's order.", "The formation energy is relative to graphite, H₂ molecules, N₂ molecules and solid Br₂.", "Our list of phases has no other structure of this formula, so none was compared.", "In a crystal of molecules, the gap in r²SCAN+rVV10 was typically 35 to 45% narrower than by G₀W₀ in our tests."], "structure": {"cell": {"a": 5.294, "b": 7.839, "c": 6.666, "beta": 104.61}, "sites": [["C", "2e", 0.2271, 0.25, 0.1276], ["C", "4f", 0.098, 0.5937, 0.7409], ["H", "2e", 0.0972, 0.25, -0.0277], ["H", "2e", 0.1968, 0.25, 0.4268], ["H", "4f", 0.0301, 0.5171, 0.2818], ["H", "4f", 0.2116, 0.5976, 0.6258], ["H", "4f", 0.2275, 0.5933, 0.8966], ["H", "4f", 0.3476, 0.1358, 0.1525], ["N", "2e", 0.0654, 0.25, 0.28], ["Br", "2e", 0.5418, 0.25, 0.6984]], "relaxed_in": "r²SCAN+rVV10", "before_relaxation": {"source": "a measured one from the Crystallography Open Database", "space_group": "P2_1/m", "cell": {"a": 5.349, "b": 8.023, "c": 6.79, "beta": 105.7}, "sites": [["C", "2e", 0.2258, 0.25, 0.1277], ["C", "4f", 0.091, 0.5983, 0.7397], ["H", "2e", 0.111, 0.25, 0], ["H", "2e", 0.174, 0.25, 0.409], ["H", "4f", 0.0212, 0.5002, 0.277], ["H", "4f", 0.1834, 0.5988, 0.6333], ["H", "4f", 0.217, 0.5953, 0.8747], ["H", "4f", 0.338, 0.161, 0.161], ["N", "2e", 0.0689, 0.25, 0.2781], ["Br", "2e", 0.54, 0.25, 0.6996]]}}, "values": {"formation_energy_eV_per_atom": -0.274, "energy_above_hull_meV_per_atom": 94, "cohesive_energy_eV_per_atom": 3.79, "band_gap_eV": 5.59, "gap_is_direct": false, "least_direct_gap_eV": 5.61, "density_g_per_cm3": 1.74, "volume_Å3_per_atom": 8.92, "magnetic_order": "none", "dimensions_of_bonding": 0, "is_polar": false, "nearest_neighbours_Å": {"H–N": 1.05, "C–H": 1.09, "H–Br": 2.22}, "neighbours": {"C1 and C2": "3 H at 1.09 Å and 1 N at 1.48 to 1.49 Å", "H1, H3, H4, H5 and H6": "1 C at 1.09 Å", "H2": "1 N at 1.05 Å, facing 1 Br at 2.22 Å (N–H···Br 167°)", "N": "1 H at 1.05 Å and 3 C (1 at 1.48 and 2 at 1.49 Å)", "Br": "1 H at 2.22 Å"}, "lowest_mixture_of_other_formulas": [{"formula": "CH4", "space_group": "I-43m", "share_of_atoms": 0.5, "formation_energy_eV_per_atom": -0.258, "structure_is_from": "the Materials Project"}, {"formula": "NH4Br", "space_group": "P-43m", "share_of_atoms": 0.4, "formation_energy_eV_per_atom": -0.6, "structure_is_from": "the Materials Project"}, {"formula": "C", "share_of_atoms": 0.1}], "energy_above_that_mixture_meV_per_atom": 94}, "measured": ["Measured at 100 K: a = 5.349 Å, b = 8.023 Å, c = 6.790 Å and β = 105.70° (Hartung et al., Acta Crystallographica E, 2006; COD 2208061). The relaxed volume is 4.6% smaller. In the measured cell, the relaxed fractional coordinates put every atom but H within 0.06 Å of its measured place, and every H within 0.22 Å. A measured place of H is often rough, above all where it was found with X-rays, which hardly see H and put it too near the atom that it is bonded to.", "Measured: volume 9.35 Å³/atom (100 K, diffraction)."], "notes_on_the_results": {"notes": ["DFT reaches this structure both by itself and after a learned potential has taken the relaxation's first steps. No distortion of lower symmetry was looked for, except any that an order of spins or orbitals brings, so the crystal may be unstable against one.", "The strongest bonds, judged by their lengths, form separate C₃H₁₀N groups and single Br atoms, and the shortest contact between those is H–Br at 2.22 Å. Between atoms other than H it is N–Br at 3.25 Å.", "The relaxed crystal is itself among the listed phases, and the Materials Project or the COD lists a sample in its space group.", "No moments survive from a start with parallel spins.", "The band gap is indirect, from the zone-boundary point k = (0, 0, 0.5) to a point near k = (0.18, 0, −0.14). The least direct gap lies at Γ. Here k is in the reciprocal axes of the conventional cell."]}, "run_times": {"relaxation_and_ground_state": ["r²SCAN+rVV10 single point, 2 runs (30 atoms, 36 k-points, spin-polarised): 6 to 7 s each on 16 vCPUs.", "r²SCAN+rVV10 relaxation, 4 runs (30 atoms): from 8 s (24 k-points, 6 steps) to 14 s (36 k-points, 10 steps) on 16 vCPUs, summing to 39 s.", "r²SCAN+rVV10 single point with band energies, 2 runs (30 atoms, 36 k-points): 5 s (bands at 23 k-points) and 9 s (bands at 109 k-points) on 16 vCPUs (AMD EPYC).", "Together these used 18 vCPU-minutes."]}}